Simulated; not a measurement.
{"formula": "Li2YAlGe2", "space_group": "Pmc2_1", "property": "relaxed structure and formation energy", "method": {"name": "r²SCAN", "program": "dft", "known_error": "On alloys and other crystals with few anions or none in our tests, it missed measured formation enthalpies by 0.05 eV per atom and volumes by 1.5% on average. Its competing phases and elements may have used any of our builds. Put on one zero, their energies agreed within 0.13 meV per atom in nine of ten, but about one magnetic run in fifty ended in another state."}, "notes": ["A learned potential took the relaxation's first steps, and DFT finished it. No distortion of lower symmetry was looked for, except any that an order of spins or orbitals brings, so the crystal may be unstable against one.", "The hull is built from a list of measured and predicted phases of these elements, in the same method. Most of those were relaxed by a learned potential and then loosely by DFT, which in a few left the potential's cell as it was.", "In our tests the cohesive energies of 22 transition metals missed by 0.4 eV per atom on average, and a compound carries its elements' errors in proportion.", "A label such as Li1 counts that element's sites, in the structure's order.", "Our list of phases has no other structure of this formula, so none was compared."], "caution": "Some of these results are doubtful; see the notes after them.", "structure": {"cell": {"a": 4.163, "b": 7.907, "c": 7.081}, "sites": [["Li", "2a", 0, 0.1691, 0], ["Li", "2b", 0.5, 0.0763, 0.3233], ["Y", "2a", 0, 0.4314, 0.3741], ["Al", "2b", 0.5, 0.3051, 0.714], ["Ge", "2a", 0, 0.1445, 0.6253], ["Ge", "2b", 0.5, 0.3737, 0.0851]], "relaxed_in": "r²SCAN", "before_relaxation": {"source": "a calculated one from the Alexandria database", "space_group": "Pmc2_1", "cell": {"a": 4.17, "b": 7.947, "c": 7.082}, "sites": [["Li", "2a", 0, 0.1704, 0], ["Li", "2b", 0.5, 0.0771, 0.3259], ["Y", "2a", 0, 0.4317, 0.3744], ["Al", "2b", 0.5, 0.3059, 0.7118], ["Ge", "2a", 0, 0.1412, 0.6233], ["Ge", "2b", 0.5, 0.3709, 0.0854]]}}, "values": {"formation_energy_eV_per_atom": -0.595, "energy_above_hull_meV_per_atom": 0, "cohesive_energy_eV_per_atom": 3.7, "band_gap_eV": 0.0, "states_at_fermi_level_per_eV_per_atom": 0.04, "unenhanced_sommerfeld_coefficient_mJ_per_K2_per_mol_of_atoms": 0.1, "density_g_per_cm3": 3.92, "volume_Å3_per_atom": 19.42, "magnetic_order": "none", "dimensions_of_bonding": 3, "is_polar": true, "nearest_neighbours_Å": {"Al–Ge": 2.52, "Li–Ge": 2.63, "Y–Ge": 2.88}, "neighbours": {"Li1": "4 Ge (1 at 2.63, 1 at 2.66 and 2 at 2.70 Å), 2 Al at 3.10 Å, 4 Li (2 at 3.11 and 2 at 3.18 Å) and 2 Y at 3.28 and 3.36 Å", "Li2": "5 Ge (1 at 2.89, 2 at 3.03 and 2 at 3.06 Å), 4 Li (2 at 3.11 and 2 at 3.18 Å), 2 Al at 3.11 and 3.31 Å and 2 Y at 3.51 Å", "Y": "5 Ge (1 at 2.88, 2 at 2.95 and 2 at 2.99 Å), 4 Al (2 at 3.16 and 2 at 3.34 Å) and 4 Li (1 at 3.28, 1 at 3.36 and 2 at 3.51 Å)", "Al": "4 Ge (2 at 2.52, 1 at 2.68 and 1 at 2.70 Å), 4 Li (2 at 3.10, 1 at 3.11 and 1 at 3.31 Å) and 4 Y (2 at 3.16 and 2 at 3.34 Å)", "Ge1": "2 Al at 2.52 Å, 6 Li (2 at 2.63 to 2.66 and 4 at 3.03 to 3.06 Å) and 1 Y at 2.88 Å", "Ge2": "2 Al at 2.68 and 2.70 Å, 3 Li (2 at 2.70 and 1 at 2.89 Å) and 4 Y (2 at 2.95 and 2 at 2.99 Å)"}, "shortest_distances_of_other_pairs_Å": {"Y–Y": 3.7}, "lowest_mixture_of_other_formulas": [{"formula": "LiAlGe", "space_group": "F-43m", "share_of_atoms": 0.5, "formation_energy_eV_per_atom": -0.359, "structure_is_from": "the Materials Project"}, {"formula": "LiYGe", "space_group": "P-62m", "share_of_atoms": 0.5, "formation_energy_eV_per_atom": -0.82, "structure_is_from": "the Materials Project"}], "energy_above_that_mixture_meV_per_atom": -6}, "notes_on_the_results": {"notes": ["The states at the Fermi level are averaged over about 0.1 eV. Its bands overlap so little that this average may be what gives it most of them, so they and the Sommerfeld coefficient are only rough.", "The formation energy is relative to bcc Li, hcp Y (ferromagnetic in r²SCAN, unlike the real metal; the moments lower that metal by about 40 meV per Y atom), fcc Al and diamond Ge.", "The relaxed crystal is itself among the listed phases, one from Alexandria.", "No moments survive from a start with parallel spins.", "It has no gap, as the valence and conduction bands overlap, by at least 0.15 eV.", "Its bands, in r²SCAN, touch or overlap only slightly, and that functional can close a real gap."]}, "run_times": {"relaxation_and_ground_state": ["The learned potential PET-MAD, first guess at the structure, which DFT may not use (12 atoms): 12 s on 4 vCPUs (AMD EPYC).", "r²SCAN single point, 3 runs (12 atoms): from 19 s (54 k-points, spin-polarised) to 27 s (144 k-points, light settings) on 4 vCPUs (Intel Xeon), summing to 70 s.", "r²SCAN single point (12 atoms, 400 k-points): 14 s on 16 vCPUs (Intel Xeon).", "r²SCAN relaxation (12 atoms, 168 k-points, 6 steps): 23 s on 16 vCPUs (Intel Xeon).", "r²SCAN single point with band energies, 2 runs (12 atoms, 192 k-points): 14 s (bands at 184 k-points) and 28 s (bands at 527 k-points) on 16 vCPUs (Intel Xeon).", "r²SCAN single point with band energies, 2 runs (12 atoms, 192 k-points): 24 s (bands at 10 k-points) and 33 s (bands at 21 k-points) on 4 vCPUs (Intel Xeon).", "Together these used 30 vCPU-minutes."]}}